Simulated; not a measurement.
{"series": "Cl on the dangling bonds in a stack of Al₂O₃ on 4H-SiC(0001)", "what_changes": "the site", "about": "These values are gathered from the members' own records, and the series may have further members that aren't given here. A pair of members is compared in the methods that have both. The methods disagree on it if two put it in opposite orders, each by more than any stated margin, and it's otherwise too close to tell if one is within that margin. Signs are counted likewise. A percentage is null where the mean size is within the margin. Agreement between methods doesn't show that they're right.", "quantities": [{"quantity": "the binding energy against the free atoms or radicals, in eV, with the Fermi level at mid-gap in 4H-SiC", "methods_and_checks": ["Plane-wave PAW DFT, with waves that fade out about a cutoff of 510 eV and end at 561, the one k-point (¼, ¼, ¼) and 0.01 eV of Gaussian smearing. The meta-GGA r²SCAN and the screened hybrid HSE06 each relaxed all the atoms, at a fixed lattice. The learned potential PET-MAD proposed the forms. Each defect is in its lowest held charge, and a group such as OH is whole unless a note says otherwise. A layer's band edges are calculated apart, in the same functional on a k-mesh, and lined up by the potential at its inner atoms. They are the bulk material's, and lack a thin layer's confinement, though a monolayer's are those of the lone sheet. A crystal's have r²SCAN's shift from spin–orbit coupling, which nothing else has, and a glass's lie in the tails of its bands. Against 10 measured activation energies of H₂'s reaction with dangling bonds and of the H's loss, with zero-point terms, HSE06 was 0.35 eV off on average (16% of their size). That missed our marks, but beat predicting no change between like cases. The others' mean misses were: HISS 0.36 eV (17%), r²SCAN 0.39 eV (18%). At the Si and Ge of a channel, its barriers counted from H₂ in the gas were on average 0.33 eV too low (21%), and its energies to free an H atom 0.48 eV too high (18%). Some of the measured barriers count from H₂ dissolved in the oxide, which could move that first error by 0.1 eV (6%) either way. Those are all in Si, SiGe, SiC or SiO₂, and no other material's, passivant's or step's energy was checked. r²SCAN's anharmonic X–H stretches were on average 2.6% from 12 measured ones, some of them on free surfaces. That failed our check, as it did no better between like cases than predicting no change. Against 10 measured levels of dangling bonds at Si and SiC under SiO₂, HSE06 was 0.58 eV off on average (28% of the gap). That failed our check, as it did no better between like cases than predicting no change. On Si its +1/0 levels were on average 0.31 eV too low (28%), and its 0/−1 levels 0.13 eV too high (12%). On SiC those of a C adatom over a second-layer C, which may not be the measured centre, were 2.01 eV too high (62%). On the hollow site, which was tried afterwards, its +1/0 level was 0.43 eV too low (13%), and its 0/−1 level 0.92 eV too high (28%). Against 46 measured levels of main-group defects in bulk crystals, placed in the middle of such stacks' channels, HSE06 gave a value for 43, and was 0.13 eV off on average (7% of the gap). That missed our marks, but beat predicting no change between like cases. Against 24 measured levels of transition metals placed likewise, HSE06 was 0.18 eV off on average (13% of the gap). That passed our check. Against 9 measured levels in insulators, which are less surely assigned, HSE06 gave a value for 7, and was 0.54 eV off on average (8% of the insulator's calculated gap), mostly too low. That missed our marks, but beat predicting no change between like cases. Against 36 measured valence offsets at insulators, HSE06 was 0.73 eV off on average (36% of their size), mostly too low. That missed our marks, but beat predicting no change between like cases. HSE06's isotropic hyperfine couplings were a median of 22% from 9 measured ones. That missed our marks, but beat predicting no change between like cases. For Al₂O₃ on 4H-SiC(0001), the HSE06 barrier for holes from 4H-SiC into amorphous Al₂O₃, at its (0001) face, is 0.25 eV (14%) under one laboratory's measurement. For Al₂O₃ on 4H-SiC(0001), the HSE06 barrier for electrons from 4H-SiC into amorphous Al₂O₃, at its (0001) face, is 0.89 eV (57%) under one laboratory's measurement. On Al₂O₃ on 4H-SiC(0001): The disorder of so small a cell leaves a built-in field of about 0.9 V/nm in the film, in HSE06, which shifts its levels with depth."], "members": [{"member": "a dangling bond on C, backed by three Si, at H172, 1.1 Å into the 4H-SiC from interface 2, the C face, (000-1), of 4H-SiC under Al₂O₃", "note": "At mid-gap HSE06 has the charge −1 when bare, and −1 with the passivant. The stack was built round an H atom at this site, so a larger passivant may have less room than one that was there as the insulator grew. In HSE06 the passivant isn't only a cap, as it also bonds to other atoms: in charge 0, Al249 and Al261. Such a charge's energies aren't those of one bond. In HSE06's charge −1 the passivant has left the defect's own atoms, and bonds to Al176, Al193 and Al249. In HSE06's charge −2 the passivant has left the defect's own atoms, and bonds to Al176, Al193 and Al249. With the passivant: In HSE06's charge −1 and −2 every held start rebonded, so that the defect left the site at which it was made, or spread into the glass. A level to a charge that stayed includes that rearrangement, which needn't be undone when the carrier returns. With the passivant: In charge 0 the atoms ended in different forms in HSE06 and r²SCAN, so part of their difference is one of structure.", "HSE06": 1.08, "HISS": 1.32, "r²SCAN": 1.31}, {"member": "a dangling bond on Si, backed by three C, at H151, 0.9 Å into the 4H-SiC from interface 1, the Si face, (0001), of 4H-SiC under Al₂O₃", "note": "At mid-gap HSE06 has the charge +1 when bare, and 0 with the passivant. The stack was built round an H atom at this site, so a larger passivant may have less room than one that was there as the insulator grew.", "HSE06": 2.58, "HISS": 2.66, "r²SCAN": 2.77}, {"member": "a dangling bond on Si, backed by three C, at H158, 0.9 Å into the 4H-SiC from interface 1, the Si face, (0001), of 4H-SiC under Al₂O₃", "note": "At mid-gap HSE06 has the charge +1 when bare, and 0 with the passivant. The stack was built round an H atom at this site, so a larger passivant may have less room than one that was there as the insulator grew. In HSE06 the passivant isn't only a cap, as it also bonds to other atoms: in charge 0, Al274. Such a charge's energies aren't those of one bond.", "HSE06": 4.16, "HISS": 4.21, "r²SCAN": 4.41}], "agreement": {"margin": 0.05, "all methods": {"on_each_member's_sign": {"agree": 3, "disagree": 0}, "on_each_pair's_order": {"agree": 3, "disagree": 0}}, "HISS against HSE06": {"on_each_member's_sign": {"agree": 3, "disagree": 0}, "on_each_pair's_order": {"agree": 3, "disagree": 0}, "mean_difference": 0.123, "mean_absolute_difference_as_percent_of_the_mean_size": 4.7, "mean_absolute_difference_in_changes_between_members_as_percent_of_their_mean_size": 6.2}, "r²SCAN against HSE06": {"on_each_member's_sign": {"agree": 3, "disagree": 0}, "on_each_pair's_order": {"agree": 3, "disagree": 0}, "mean_difference": 0.223, "mean_absolute_difference_as_percent_of_the_mean_size": 8.6, "mean_absolute_difference_in_changes_between_members_as_percent_of_their_mean_size": 1.9}}}, {"quantity": "the energy that passivation takes up, in eV, with atoms exchanged with their elements and the Fermi level at mid-gap in 4H-SiC", "methods_and_checks": ["Plane-wave PAW DFT, with waves that fade out about a cutoff of 510 eV and end at 561, the one k-point (¼, ¼, ¼) and 0.01 eV of Gaussian smearing. The meta-GGA r²SCAN and the screened hybrid HSE06 each relaxed all the atoms, at a fixed lattice. The learned potential PET-MAD proposed the forms. Each defect is in its lowest held charge, and a group such as OH is whole unless a note says otherwise. A layer's band edges are calculated apart, in the same functional on a k-mesh, and lined up by the potential at its inner atoms. They are the bulk material's, and lack a thin layer's confinement, though a monolayer's are those of the lone sheet. A crystal's have r²SCAN's shift from spin–orbit coupling, which nothing else has, and a glass's lie in the tails of its bands. Against 10 measured activation energies of H₂'s reaction with dangling bonds and of the H's loss, with zero-point terms, HSE06 was 0.35 eV off on average (16% of their size). That missed our marks, but beat predicting no change between like cases. The others' mean misses were: HISS 0.36 eV (17%), r²SCAN 0.39 eV (18%). At the Si and Ge of a channel, its barriers counted from H₂ in the gas were on average 0.33 eV too low (21%), and its energies to free an H atom 0.48 eV too high (18%). Some of the measured barriers count from H₂ dissolved in the oxide, which could move that first error by 0.1 eV (6%) either way. Those are all in Si, SiGe, SiC or SiO₂, and no other material's, passivant's or step's energy was checked. r²SCAN's anharmonic X–H stretches were on average 2.6% from 12 measured ones, some of them on free surfaces. That failed our check, as it did no better between like cases than predicting no change. Against 10 measured levels of dangling bonds at Si and SiC under SiO₂, HSE06 was 0.58 eV off on average (28% of the gap). That failed our check, as it did no better between like cases than predicting no change. On Si its +1/0 levels were on average 0.31 eV too low (28%), and its 0/−1 levels 0.13 eV too high (12%). On SiC those of a C adatom over a second-layer C, which may not be the measured centre, were 2.01 eV too high (62%). On the hollow site, which was tried afterwards, its +1/0 level was 0.43 eV too low (13%), and its 0/−1 level 0.92 eV too high (28%). Against 46 measured levels of main-group defects in bulk crystals, placed in the middle of such stacks' channels, HSE06 gave a value for 43, and was 0.13 eV off on average (7% of the gap). That missed our marks, but beat predicting no change between like cases. Against 24 measured levels of transition metals placed likewise, HSE06 was 0.18 eV off on average (13% of the gap). That passed our check. Against 9 measured levels in insulators, which are less surely assigned, HSE06 gave a value for 7, and was 0.54 eV off on average (8% of the insulator's calculated gap), mostly too low. That missed our marks, but beat predicting no change between like cases. Against 36 measured valence offsets at insulators, HSE06 was 0.73 eV off on average (36% of their size), mostly too low. That missed our marks, but beat predicting no change between like cases. HSE06's isotropic hyperfine couplings were a median of 22% from 9 measured ones. That missed our marks, but beat predicting no change between like cases. For Al₂O₃ on 4H-SiC(0001), the HSE06 barrier for holes from 4H-SiC into amorphous Al₂O₃, at its (0001) face, is 0.25 eV (14%) under one laboratory's measurement. For Al₂O₃ on 4H-SiC(0001), the HSE06 barrier for electrons from 4H-SiC into amorphous Al₂O₃, at its (0001) face, is 0.89 eV (57%) under one laboratory's measurement. On Al₂O₃ on 4H-SiC(0001): The disorder of so small a cell leaves a built-in field of about 0.9 V/nm in the film, in HSE06, which shifts its levels with depth."], "members": [{"member": "a dangling bond on C, backed by three Si, at H172, 1.1 Å into the 4H-SiC from interface 2, the C face, (000-1), of 4H-SiC under Al₂O₃", "note": "At mid-gap HSE06 has the charge −1 when bare, and −1 with the passivant. The stack was built round an H atom at this site, so a larger passivant may have less room than one that was there as the insulator grew. In HSE06 the passivant isn't only a cap, as it also bonds to other atoms: in charge 0, Al249 and Al261. Such a charge's energies aren't those of one bond. In HSE06's charge −1 the passivant has left the defect's own atoms, and bonds to Al176, Al193 and Al249. In HSE06's charge −2 the passivant has left the defect's own atoms, and bonds to Al176, Al193 and Al249. With the passivant: In HSE06's charge −1 and −2 every held start rebonded, so that the defect left the site at which it was made, or spread into the glass. A level to a charge that stayed includes that rearrangement, which needn't be undone when the carrier returns. With the passivant: In charge 0 the atoms ended in different forms in HSE06 and r²SCAN, so part of their difference is one of structure.", "HSE06": 0.23, "HISS": -0.11, "r²SCAN": -0.01}, {"member": "a dangling bond on Si, backed by three C, at H151, 0.9 Å into the 4H-SiC from interface 1, the Si face, (0001), of 4H-SiC under Al₂O₃", "note": "At mid-gap HSE06 has the charge +1 when bare, and 0 with the passivant. The stack was built round an H atom at this site, so a larger passivant may have less room than one that was there as the insulator grew.", "HSE06": -1.28, "HISS": -1.45, "r²SCAN": -1.48}, {"member": "a dangling bond on Si, backed by three C, at H158, 0.9 Å into the 4H-SiC from interface 1, the Si face, (0001), of 4H-SiC under Al₂O₃", "note": "At mid-gap HSE06 has the charge +1 when bare, and 0 with the passivant. The stack was built round an H atom at this site, so a larger passivant may have less room than one that was there as the insulator grew. In HSE06 the passivant isn't only a cap, as it also bonds to other atoms: in charge 0, Al274. Such a charge's energies aren't those of one bond.", "HSE06": -2.85, "HISS": -3.0, "r²SCAN": -3.12}], "agreement": {"margin": 0.05, "all methods": {"on_each_member's_sign": {"agree": 2, "disagree": 1}, "on_each_pair's_order": {"agree": 3, "disagree": 0}}, "HISS against HSE06": {"on_each_member's_sign": {"agree": 2, "disagree": 1}, "on_each_pair's_order": {"agree": 3, "disagree": 0}, "mean_difference": -0.22, "mean_absolute_difference_as_percent_of_the_mean_size": 15.1, "mean_absolute_difference_in_changes_between_members_as_percent_of_their_mean_size": 6.2}, "r²SCAN against HSE06": {"on_each_member's_sign": {"agree": 2, "disagree": 0, "too_close_to_tell": 1}, "on_each_pair's_order": {"agree": 3, "disagree": 0}, "mean_difference": -0.237, "mean_absolute_difference_as_percent_of_the_mean_size": 16.3, "mean_absolute_difference_in_changes_between_members_as_percent_of_their_mean_size": 2.3}}}]}